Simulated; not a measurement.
{"formula": "TlGaTe2", "space_group": "I4/mcm", "property": "infrared spectrum", "method": {"name": "r²SCAN+rVV10, from the harmonic vibrations at Γ and the Born charges, with the response to a field in r²SCAN", "program": "dft", "known_error": "In our tests of r²SCAN on 200 measured infrared and Raman lines of 41 crystals, half of the frequencies were within 1.6% and nine in ten within 7%, soft ones worst, but no intensity was compared with a measurement."}, "notes": ["Only a few kinds of bond are examined in naming a mode's motion, so it may also stretch others.", "The lines are at their harmonic, transverse frequencies. Stability away from Γ wasn't calculated. Intensities are areas, averaged over directions and for a mole of the formula as it's written. A relative one has the largest as 100, and is null where symmetry forbids the line. Brackets give the direction of the field that is absorbed. Only the main shares of the kinetic energy are given.", "The values leave out spin–orbit coupling.", "The remaining notes are on the crystal's structure and ground state.", "Without spin–orbit coupling, a narrow gap in r²SCAN+rVV10 of a compound of Sb, Te, Hg or Tl can be too wide as well as too narrow.", "With spin–orbit coupling a gap in r²SCAN+rVV10 is usually too narrow, so it needn't be nearer the real one than the gap without."], "values": {"infrared_active_lines": 5, "strongest_line_cm-1": 178, "its_intensity_km_per_mol": 352, "total_intensity_km_per_mol": 757, "highest_polar_longitudinal_frequency_cm-1": 209, "lines": [{"frequency_cm-1": 22, "symmetry": "A2u (∥ c)", "relative_intensity": 10, "raman_active": false, "kinetic_energy": "Tl 61%, Te 30%"}, {"frequency_cm-1": 26, "symmetry": "Eg", "relative_intensity": null, "raman_active": true, "kinetic_energy": "Tl 100%"}, {"frequency_cm-1": 39, "symmetry": "A2g", "relative_intensity": null, "raman_active": false, "kinetic_energy": "Te 57%, Tl 43%"}, {"frequency_cm-1": 42, "symmetry": "Eu (⊥ c)", "relative_intensity": 22, "raman_active": false, "kinetic_energy": "Tl 54%, Te 33%"}, {"frequency_cm-1": 67, "symmetry": "Eg", "relative_intensity": null, "raman_active": true, "kinetic_energy": "Te 67%, Ga 33%"}, {"frequency_cm-1": 81, "symmetry": "A2g", "relative_intensity": null, "raman_active": false, "kinetic_energy": "Tl 57%, Te 43%"}, {"frequency_cm-1": 85, "symmetry": "B1g", "relative_intensity": null, "raman_active": true, "kinetic_energy": "Te 100%"}, {"frequency_cm-1": 86, "symmetry": "Eu (⊥ c)", "relative_intensity": 23, "raman_active": false, "kinetic_energy": "Te 88%"}, {"frequency_cm-1": 107, "symmetry": "B2g", "relative_intensity": null, "raman_active": true, "kinetic_energy": "Te 77%, Ga 23%"}, {"frequency_cm-1": 116, "symmetry": "B1u", "relative_intensity": null, "raman_active": false, "kinetic_energy": "Te 100%"}, {"frequency_cm-1": 137, "symmetry": "A1g", "relative_intensity": null, "raman_active": true, "kinetic_energy": "Te 100%"}, {"frequency_cm-1": 167, "symmetry": "Eg", "relative_intensity": null, "raman_active": true, "kinetic_energy": "Ga 67%, Te 33%", "motion": "stretches Ga–Te"}, {"frequency_cm-1": 178, "symmetry": "A2u (∥ c)", "relative_intensity": 100, "raman_active": false, "kinetic_energy": "Ga 79%, Te 21%", "motion": "stretches Ga–Te"}, {"frequency_cm-1": 196, "symmetry": "Eu (⊥ c)", "relative_intensity": 61, "raman_active": false, "kinetic_energy": "Ga 69%, Te 31%", "motion": "stretches Ga–Te"}, {"frequency_cm-1": 227, "symmetry": "B2g", "relative_intensity": null, "raman_active": true, "kinetic_energy": "Ga 77%, Te 23%", "motion": "stretches Ga–Te"}]}, "structure": {"cell": {"a": 8.465, "c": 6.837}, "sites": [["Tl", "4a", 0, 0, 0.25], ["Ga", "4b", 0, 0.5, 0.25], ["Te", "8h", 0.1691, 0.6691, 0]], "relaxed_in": "r²SCAN+rVV10", "starting_structure": "a measured one from the Crystallography Open Database"}, "ground_state": {"method": "r²SCAN+rVV10", "program": "dft", "energy_above_hull_meV_per_atom": 0, "magnetic_order": "none"}, "notes_on_the_results": {"notes": ["By symmetry, the optical modes are A1g + B1g + 2B2g + 3Eg, seen in Raman spectra alone; 2A2u + 3Eu, seen in infrared spectra alone; and 2A2g + B1u, seen in neither.", "The Born charges, as means over directions and each element's atoms, are 2.55 for Tl, 2.71 for Ga and −2.63 for Te. A line's dipole needn't follow from the mean Born charges, since their principal values run from 2.07 to 3.98 for Ga."]}, "run_times": {"this_property": ["r²SCAN+rVV10 finite-difference Γ-point phonons with their ground state (8 atoms, 192 k-points): 3.6 min on 4 vCPUs (Intel Xeon 6975P-C).", "r²SCAN+rVV10 finite-difference Γ-point phonons with their ground state (8 atoms, 9×9×9 k-mesh): 94 s on 16 vCPUs (AMD EPYC 9R45).", "r²SCAN DFPT permittivity and Born charges with their ground state (8 atoms, 192 k-points, further k-points of its own for the field's response): 49 s on 16 vCPUs (Intel Xeon).", "Together these used 52 vCPU-minutes."]}}